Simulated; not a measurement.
{"formula": "SrCa5Mg4", "space_group": "P4/mmm", "property": "Bader charges", "method": {"name": "r²SCAN, with Bader's analysis of the density", "program": "our DFT code", "known_error": "In our tests on over 100 crystals, our DFT code's and VASP's mean charges of an element differed by 0.01 e in the median, and by about 0.3 e at most, in perchlorates, where our DFT code's match a calculation with all the electrons."}, "notes": ["Sites are numbered by element in the order of the structure's list, and are given only where an element's atoms differ by 0.05 e or more.", "A Bader charge is not an oxidation state: in a salt it's usually smaller, and in an alloy it also counts how the atoms share the space.", "Our own script averages the atoms' charges, and gives any maximum of the density on a bond between two like atoms of a non-metal or metalloid to those atoms.", "Electrons between the atoms, as in an electride, count as an atom's unless the density has a maximum there."], "values": {"mean_charges_e": {"Sr": 0.8, "Ca": 0.95, "Mg": -1.38}, "charges_of_unlike_sites_e": {"Ca1": 1.2, "Ca2": 0.56, "Ca3": 1.2, "Mg1": -1.56, "Mg2": -1.2}, "mean_basin_volumes_Å3": {"Sr": 34.7, "Ca": 24.4, "Mg": 48.2}}, "structure": {"cell": {"a": 3.992, "c": 21.924}, "sites": [["Sr", "1a", 0, 0, 0], ["Ca", "1d", 0.5, 0.5, 0.5], ["Ca", "2h", 0.5, 0.5, 0.1397], ["Ca", "2h", 0.5, 0.5, 0.32], ["Mg", "2g", 0, 0, 0.2301], ["Mg", "2g", 0, 0, 0.4109]], "relaxed_in": "r²SCAN", "starting_structure": "a calculated one from the Alexandria database"}, "ground_state": {"method": "r²SCAN", "program": "our DFT code", "energy_above_hull_meV_per_atom": 25, "magnetic_order": "none"}, "run_times": {"this_property": ["Our DFT code, r²SCAN single point with Bader charges (10 atoms, 288 k-points): 27 s on 4 vCPUs (AMD EPYC)."]}}